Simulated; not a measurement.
{"formula": "RbCl", "space_group": "Fm-3m", "property": "phonon spectrum", "method": {"name": "harmonic phonons by finite displacements in r²SCAN+rVV10", "program": "The DFT code for the forces and phonopy 4.13 for the interpolation, with our own scripts for the force constants and sums", "known_error": "In our tests of r²SCAN on insulators without moments, the highest optical frequency at Γ, without any longitudinal shift, was typically 1.3% from the measured one (91 crystals) and the entropy at 298 K 1.2% (62), with nine in ten within about 6 and 4%, but one soft polar mode was 30% too low."}, "notes": ["The force constants are from frozen waves at 11 distinct wavevectors, on a superlattice that is at least 22 Å across.", "The LO–TO splitting is from Born charges and ε∞ found by perturbation theory with r²SCAN.", "The optical frequencies at Γ are without the shift of the longitudinal modes.", "The sums over the modes are given whether or not the crystal survives to each temperature, and leave out anharmonicity and thermal expansion.", "An instability between the calculated wavevectors could be missed, as could a weak one to a uniform strain.", "The Debye temperature is that of a Debye spectrum with the same mean frequency, and can lie far from the usual one, which rests on the sound waves.", "The dispersion's lines are in the reciprocal axes of the conventional cell, and run from Γ up to the wave that doubles the primitive cell. A point with * is interpolated, which is least sure for the lowest branches, and can make a real mode imaginary. At ζ = 0 the longitudinal modes have their shift for that direction.", "The remaining notes are on the crystal's structure and ground state.", "The gap of a halide in r²SCAN+rVV10 is typically 25 to 35% too narrow, by our tests."], "values": {"has_imaginary_modes": false, "highest_frequency_cm-1": 179, "optical_frequencies_at_gamma_cm-1": [127, 127, 127], "highest_longitudinal_frequency_at_gamma_cm-1": 179, "frequencies_at_zone_boundary_cm-1": {"X": [38, 38, 74, 130, 130, 135], "L": [72, 72, 103, 115, 115, 147]}, "dispersion_cm-1": {"(ζ, 0, 0)": {"ζ = 0": [0, 0, 0, 127, 127, 179], "ζ = 1/4*": [15, 15, 49, 127, 127, 171], "ζ = 1/2": [27, 27, 85, 129, 129, 147], "ζ = 3/4*": [35, 35, 87, 130, 130, 134], "ζ = 1": [38, 38, 74, 130, 130, 135]}, "(ζ, ζ, 0)": {"ζ = 0": [0, 0, 0, 127, 127, 179], "ζ = 1/4": [23, 46, 55, 122, 128, 169], "ζ = 1/2": [47, 72, 92, 115, 131, 143], "ζ = 3/4": [56, 66, 73, 124, 133, 134], "ζ = 1": [38, 38, 74, 130, 130, 135]}, "(ζ, ζ, ζ)": {"ζ = 0": [0, 0, 0, 127, 127, 179], "ζ = 1/8*": [25, 25, 32, 126, 126, 176], "ζ = 1/4*": [48, 48, 63, 122, 122, 167], "ζ = 3/8*": [65, 65, 90, 118, 118, 155], "ζ = 1/2": [72, 72, 103, 115, 115, 147]}}, "density_of_states": {"bin_width_cm-1": 10, "percent_of_modes": [0, 0, 1, 4, 6, 8, 12, 7, 8, 3, 0, 7, 21, 12, 5, 2, 1, 1]}, "mean_frequency_cm-1": 97, "mean_frequency_by_element_cm-1": {"Rb": 76, "Cl": 119}, "debye_temperature_of_the_mean_frequency_K": 187, "widest_gap_cm-1": 12, "branch_groups": [{"branches": 3, "range_cm-1": [0, 103], "kinetic_energy_percent": {"Rb": 83, "Cl": 17}}, {"branches": 3, "range_cm-1": [115, 179], "kinetic_energy_percent": {"Cl": 83, "Rb": 17}}], "zero_point_energy_meV_per_atom": 18.1, "vibrational_free_energy_meV_per_atom": {"50 K": 17, "100 K": 9, "200 K": -22, "298 K": -64, "600 K": -239, "1000 K": -532}, "vibrational_entropy_J_per_K_mol_atoms": {"50 K": 8.7, "100 K": 21.0, "200 K": 36.7, "298 K": 46.3, "600 K": 63.6, "1000 K": 76.3}, "isochoric_heat_capacity_J_per_K_mol_atoms": {"50 K": 13.7, "100 K": 20.9, "200 K": 23.8, "298 K": 24.4, "600 K": 24.8, "1000 K": 24.9}, "isochoric_specific_heat_at_298_K_J_per_g_K": 0.404, "mean_on_site_force_constant_N_per_m": {"Rb": 34, "Cl": 31}, "rms_displacement_along_one_axis_at_298_K_Å": {"Rb": 0.163, "Cl": 0.167}, "rms_displacement_along_one_axis_at_0_K_Å": {"Rb": 0.056, "Cl": 0.068}}, "measured": ["The measured heat capacity is 26.15 J/(K·mol of atoms), at 300 K (quoted by Nath et al., arXiv:1603.06924, 2016).", "The measured standard entropy is 47.95 J/(K·mol of atoms), at 298 K (quoted by the CRC Handbook of Chemistry and Physics, 2000).", "The measured highest infrared-active phonon that isn't an LO mode is 118 cm⁻¹, at room temperature, by far-infrared transmission, on a film (Fuller, thesis, 1965).", "A measured heat capacity is at constant pressure, and so tends to lie above one at constant volume. It also includes any share of the spins and of the conduction electrons.", "A measured entropy includes any share of the spins and of the conduction electrons, and what expansion adds, which a value at a fixed volume leaves out.", "A measured frequency includes anharmonicity, which a harmonic one leaves out, and a mode that the measurement doesn't see can lie higher.", "Measured: Debye temperature 168.8 K (NaCl structure, from elastic constants, near 0 K).", "Measured: Debye temperature 168 K (rocksalt, calorimetric, low-temperature limit).", "Measured: Debye temperature 161.5 K (NaCl structure, from elastic constants, zero pressure).", "Measured: heat capacity 52.38 J/(mol K) (298 K).", "Measured: heat capacity 12.3 cal/(mol K) (298 K).", "Measured: standard entropy 95.9 J/(mol K) (298.15 K, evaluated compilation).", "Measured: standard entropy 22.9 cal/(mol K) (298 K).", "Measured: zone-centre LO phonon 173 cm⁻¹ (infrared reflectivity oscillator fit).", "Measured: zone-centre LO phonon 176 cm⁻¹ (NaCl structure, 300 K, inelastic neutron scattering).", "Measured: zone-centre LO phonon 173 cm⁻¹ (NaCl structure, 80 K, inelastic neutron scattering)."], "structure": {"cell": {"a": 6.547}, "sites": [["Rb", "4a", 0, 0, 0], ["Cl", "4b", 0.5, 0.5, 0.5]], "relaxed_in": "r²SCAN+rVV10", "starting_structure": "a measured one from the Crystallography Open Database"}, "ground_state": {"method": "r²SCAN+rVV10", "program": "dft", "energy_above_hull_meV_per_atom": 0, "magnetic_order": "none"}, "notes_on_the_results": {"notes": ["The zone's boundary is listed only where a wave doubles the cell. The softest mode there has 72% of its kinetic energy on Rb and 28% on Cl, and moves the atoms mostly across the wavevector."]}, "run_times": {"this_property": ["r²SCAN+rVV10 single point, 17 runs: from 5 s (2 atoms, 128 k-points) to 23 s (16 atoms, 16 k-points) on 4 vCPUs (AMD EPYC), summing to 4.2 min.", "r²SCAN DFPT permittivity and Born charges with their ground state (2 atoms, 5×5×5 k-mesh, further k-points of its own for the field's response): 8 s on 4 vCPUs (AMD EPYC).", "phonopy, phonon spectrum and thermal properties from given force constants (2 atoms): 2 s on 4 vCPUs (Intel Xeon).", "phonopy, phonon density of states from given force constants (2 atoms): 3 s on 4 vCPUs (Intel Xeon).", "phonopy, phonon dispersion from given force constants (2 atoms): 2 s on 4 vCPUs (Intel Xeon).", "Together these used 18 vCPU-minutes."]}}